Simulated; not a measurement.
{"formula": "Zn2Ga2Sn", "space_group": "I4/mmm", "property": "electric field gradients and quadrupole couplings", "method": {"name": "r²SCAN", "program": "dft", "known_error": "In our tests on 74 crystals, 83 quadrupole couplings of various elements lay typically 10% from the measured ones, and within 25% four times in five, though small ones can be far off."}, "notes": ["The gradients are for atoms at rest. Vzz is the tensor's principal value of largest size. A coupling is the size of eQVzz/h, for the isotope's tabulated quadrupole moment Q (Stone, IAEA, INDC(NDS)-0833, 2021).", "Spin–orbit coupling is left out, which can move the gradients at and beside Sn. In our tests it moved some heavy elements' by next to nothing, and Bi's in Bi₂Se₃ by over half.", "The remaining notes are on the crystal's structure and ground state.", "r²SCAN puts grey tin, the reference for Sn, about 0.1 eV per atom too far below white tin, the metal (against the real difference in Mehl et al., arXiv:2010.07168). So a metal's formation energy can be about 0.1 eV too high for each Sn atom, as our fit to measured intermetallics also finds, with a wide scatter. That changes its energy above the hull only where elemental Sn is a competing phase."], "caution": "Some of these results are doubtful; see the notes after them.", "structure": {"cell": {"a": 4.054, "c": 11.493}, "sites": [["Zn", "4d", 0, 0.5, 0.25], ["Ga", "4e", 0, 0, 0.3911], ["Sn", "2a", 0, 0, 0]], "relaxed_in": "r²SCAN", "starting_structure": "a calculated one from the Alexandria database"}, "values": {"sites": {"Zn": {"Vzz_1e21_V_per_m2": null}, "Ga": {"Vzz_1e21_V_per_m2": -4.55, "asymmetry": 0.0, "Vzz_axis": "along c (towards a neighbouring Ga)", "isotope": "69Ga", "quadrupole_coupling_size_MHz": 18.8, "highest_NQR_line_MHz": 9.41}, "Sn": {"Vzz_1e21_V_per_m2": 4.53, "asymmetry": 0.0}}}, "ground_state": {"method": "r²SCAN", "program": "dft", "energy_above_hull_meV_per_atom": 113, "magnetic_order": "none"}, "notes_on_the_results": {"notes": ["In 10²¹ V/m², Vzz comes out as +0.04 (asymmetry 0.00) at Zn. That isn't given as a value, since it changes much with the k-points.", "By Löwdin's projections, Ga's p orbital along the axis of Vzz holds 0.96 electrons, and the two across it 0.87 each on average. These counts move charge from anions to cations, so they compare only between sites with like neighbours, and to about 0.03 electron. In our tests an imbalance of under 0.2 electron followed the gradient poorly.", "At Sn, a coarser mesh of k-points may change the gradient by up to a quarter, or by 0.04 × 10²¹ V/m² where it is small."]}, "run_times": {"this_property": ["r²SCAN single point with electric field gradients, 2 runs (5 atoms): 11 s (1,944 k-points) and 19 s (4,000 k-points) on 4 vCPUs (AMD EPYC).", "r²SCAN single point (5 atoms, 864 k-points): 11 s on 4 vCPUs (AMD EPYC).", "Together these used 2.7 vCPU-minutes."]}}